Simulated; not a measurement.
{"formula": "Ta2RuPtSn2", "space_group": "I-42d", "property": "point defect", "of": {"defect": "Ta vacancy"}, "method": {"name": "r²SCAN supercell at one k-point, searched from several starting structures in PBEsol, corrected for its size, and set against HSE06's band edges", "program": "VASP 6.6.1, with our DFT code for the band edges and the permittivity, and pydefect 0.10.1 for the correction"}, "notes": ["Charges from +3 to −3 were calculated, in a supercell of 60 atoms whose images lie 11.6 Å apart. There, at one mean-value k-point, away from Γ, VASP relaxed 19 defect structures with PBEsol, and then, with r²SCAN, the best at each charge that the defect held. A relaxation stops, often at its first step in the second functional, once it is predicted to gain under 4 meV more in the first or 8 meV in the second, and that gain is counted. One that runs out of steps may have up to 50 meV left. The size correction (after Kumagai and Oba) uses a static permittivity of 27 to 28 by axis.", "The remaining notes are on the crystal's structure and ground state.", "In an intermetallic compound, boride, carbide or silicide of a transition metal, the gap in r²SCAN can be too wide as well as too narrow."], "caution": "Some of these results are doubtful; see the notes after them.", "values": {"host_band_gap_eV": 1.44, "stable_charges": null, "transition_levels": [{"charges": "+1/0", "above_valence_band_eV": 0.22, "below_conduction_band_eV": 1.22}, {"charges": "0/-1", "above_valence_band_eV": 0.32, "below_conduction_band_eV": 1.12}, {"charges": "-1/-2", "above_valence_band_eV": 0.74, "below_conduction_band_eV": 0.7}, {"charges": "-2/-3", "above_valence_band_eV": 0.85, "below_conduction_band_eV": 0.59}], "formation_energy_with_fermi_level_at_valence_band_top_eV": {"+1": 3.04, "0": 3.26, "-1": 3.58, "-2": 4.33, "-3": 5.18}, "formation_energy_with_fermi_level_in_mid_gap_eV": 2.86, "growth_for_these_energies": {"favours_the_defect": "most", "chemical_potentials_from_elements_at_0_K_eV": {"Ta": -0.5}, "in_equilibrium_with": ["solid Ta₂Ru₃Sn₂ from OQMD", "solid PtSn from the Materials Project", "solid Pt₂Sn₃ from the Materials Project"]}, "opposite_growth": {"chemical_potentials_from_elements_at_0_K_eV": {"Ta": -0.1}, "in_equilibrium_with": ["solid Ta₃Ru from Alexandria", "solid Ta₁₃Pt₃ from our own calculations", "solid Ta₁₃Sn₃ from our own calculations"], "adds_to_formation_energy_eV": 0.39}, "unpaired_electrons": {"+1": 0, "0": 1, "-1": 0, "-2": 1, "-3": null}, "capture_of_a_carrier": {"charge_before": -2, "captures": "hole", "zero_phonon_line_eV": 0.74, "relaxation_energy_eV": 0.11, "mean_phonon_energy_meV": 20, "huang_rhys_factor": 5.4, "classical_barrier_to_nonradiative_capture_eV": 0.95, "emission_peak_if_radiative_eV": 0.64, "emission_width_at_300_K_eV": 0.18}}, "structure": {"cell": {"a": 6.205, "c": 12.374}, "sites": [["Ta", "8d", 0.2424, 0.25, 0.125], ["Ru", "4a", 0, 0, 0], ["Pt", "4b", 0, 0, 0.5], ["Sn", "8d", 0.7547, 0.25, 0.125]], "relaxed_in": "r²SCAN", "starting_structure": "a calculated one from the Open Quantum Materials Database"}, "ground_state": {"method": "r²SCAN", "program": "our DFT code", "energy_above_hull_meV_per_atom": 0, "magnetic_order": "none"}, "notes_on_the_results": {"notes": ["Aligned by the mean electrostatic potential, HSE06's valence-band top lies 0.24 eV below r²SCAN's, and its conduction-band bottom 0.15 eV above r²SCAN's, whose gap is 1.05 eV with the supercell's settings. These values leave out spin–orbit coupling, which narrows the ground state's gap by 0.05 eV. Unless it is said below, a deep level stays put while those edges move, so its depth changes by that edge's shift.", "At a charge of +1 and 0 the hole has a wide orbital made of the band's own states, so that hole's energy is counted from the valence-band top, and moves with it from r²SCAN to HSE06.", "At a charge of +1, its 2 nearest Ru (at first 2.66 Å away) move about 0.05 Å inwards, its 2 nearest Pt (at first 2.71 Å away) move about 0.05 Å outwards, and its 6 nearest Sn (at first 3.03 to 3.18 Å away) move by under 0.05 Å on average. At a charge of 0, with one unpaired electron, its 2 nearest Ru (at first 2.66 Å away) move by under 0.05 Å on average, its 2 nearest Pt (at first 2.71 Å away) move about 0.1 Å outwards, and its 6 nearest Sn (at first 3.03 to 3.18 Å away) move by under 0.05 Å on average. At a charge of −1, its 2 nearest Ru (at first 2.66 Å away) move by under 0.05 Å on average, its 2 nearest Pt (at first 2.71 Å away) move about 0.15 Å outwards, and its 6 nearest Sn (at first 3.03 to 3.18 Å away) move about 0.05 Å inwards. At a charge of −2, with one unpaired electron and 34% of the atoms' spin on two Ru, its 2 nearest Ru (at first 2.66 Å away) move about 0.05 Å outwards, its 2 nearest Pt (at first 2.71 Å away) move about 0.15 Å outwards, and its 6 nearest Sn (at first 3.03 to 3.18 Å away) move about 0.05 Å inwards. At a charge of −3, its 2 nearest Ru (at first 2.66 Å away) move about 0.1 Å outwards, its 2 nearest Pt (at first 2.71 Å away) move about 0.2 Å outwards, and its 6 nearest Sn (at first 3.03 to 3.18 Å away) move about 0.1 Å inwards.", "At a charge of −2 the defect can capture a hole from the valence-band top, which frees 0.74 eV. The atoms then move, by 1.6 amu^½ Å in mass-weighted distance, and give 0.11 eV to phonons, so the emission peaks at 0.64 eV. Of that relaxation, 0.02 eV is the correction for the cell's size, mostly for the ions' polarisation beyond it. The motion and its forces are only those within the cell. By the forces that set off that motion, the phonons' mean energy is 20 meV, and so the Huang–Rhys factor is 5.4. That makes the band 0.11 eV wide at half its height in the cold, and 0.18 eV at 300 K. The two states' parabolas cross 0.95 eV up, which is the classical barrier to capture without light. Any error in HSE06's gap passes into these energies. Stiff modes rule the phonons' mean energy, so the Huang–Rhys factor is a lower bound. In our tests in GaN, this method's emission peaks were 0.15 to 0.9 eV too low.", "The spin isn't settled, since with two unpaired electrons the charge of −3 lies only about 0.02 eV higher than with none. This method has missed carriers that trap themselves on low-spin Co in its oxides, so it may miss one on Pt and Ru here, and a level near a band edge may in truth be deeper.", "A separate search, for the crystal's doping limits, found this defect lower, with a formation energy at the valence-band top of 6.12 eV at a charge of −4 and 7.16 eV at −5. So which charges are stable isn't settled, nor is any level or energy that this undercuts.", "These numbers aren't settled, and are only for information. The charges that came out stable are +1, 0, −1, −2 and −3.", "The charges 0 and −2 are stable by 0.05 eV at most, which is within this method's error, so they may not all be stable. Each charge's spin was chosen at a k-point that splits degenerate levels, and in PBEsol unless another came close there, so a higher one may be the true one."], "on_the_method": {"known_error": "This sort of defect wasn't checked systematically, but donors' levels deeper than 0.1 eV were 0.4 eV from measured ones on average, and anion vacancies' 0.6 eV; formation energies were 0.5 eV off for Schottky and Frenkel pairs, nearly all in halides, and a like calculation of neutral oxygen vacancies was 0.8 eV off."}}, "run_times": {"this_property": ["Our DFT code, r²SCAN single point (12 atoms, 36 k-points): 12 s on 4 vCPUs (Intel Xeon).", "Our DFT code, HSE06 single point with band energies (12 atoms, 75 k-points, bands at 4 k-points): 81 s on 16 vCPUs (AMD EPYC).", "Our DFT code, r²SCAN single point with band energies (12 atoms, 75 k-points, bands at 4 k-points): 10 s on 4 vCPUs (Intel Xeon).", "Our DFT code, r²SCAN DFPT Γ-point phonons, permittivity and Born charges with their ground state (12 atoms, 5×5×5 k-mesh, further k-points of its own for the field's response): 80 s on 16 vCPUs (AMD EPYC).", "pydefect, finite-size charge corrections, 28 runs: 1 to 3 s each on 4 vCPUs, summing to 59 s.", "Its runs, timed or not, include those on the perfect crystal, and any on an element, but not those behind its hull of competing phases."]}}